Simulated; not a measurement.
{"formula": "Ca2MgGa7", "space_group": "P-4m2", "property": "optical response and colour of a metal", "method": {"name": "r²SCAN", "program": "dft", "known_error": "In our tests on 21 metals, its reflectance near 633 nm missed the measured one by 4 percentage points in the median, but by 19 to 28 in copper, TiN and AuAl₂, and in an earlier test by 38 in VN."}, "notes": ["The spectrum is that of independent particles, without local fields or spin–orbit coupling. The free electrons' damping isn't calculated, but taken as 0.1 eV. The transitions between bands are smeared by 0.1 eV, and their lifetimes, which would smooth peaks and dips, are left out.", "A reflectance is a flat surface's at normal incidence, and the colour is that of its mirror reflection in daylight. They and ε are means over polarisations. The film is free-standing and has that mean ε, and the sunlight is AM1.5G. The sphere is far smaller than the wavelength, and a value for a range is a mean over photon energy.", "The lowest plasmon is taken as the first energy at which ε₁ rises through zero with an ε₂ under 2, or under 5 if that zero is sharp. The strongest peak of energy loss can lie far higher. Over 8 eV ε₁ often grazes zero, so the plasmon can be many eV wide, and another zero could have counted. Its energy hasn't been tested against measurement."], "structure": {"cell": {"a": 4.285, "c": 10.997}, "sites": [["Ca", "2g", 0, 0.5, 0.26], ["Mg", "1a", 0, 0, 0], ["Ga", "1b", 0.5, 0.5, 0], ["Ga", "1c", 0.5, 0.5, 0.5], ["Ga", "1d", 0, 0, 0.5], ["Ga", "2g", 0, 0.5, 0.6338], ["Ga", "2g", 0, 0.5, 0.8567]], "relaxed_in": "r²SCAN", "starting_structure": "a calculated one from the Alexandria database"}, "values": {"unscreened_plasma_energy_of_free_electrons_eV": 4.59, "least_unscreened_plasma_energy_over_polarisations_eV": 2.31, "polarisation_of_plasmon_and_onset": "across c", "lowest_plasmon_eV": 13.27, "interband_onset_eV": null, "reflectance_percent": {"450 nm": 61, "550 nm": 64, "633 nm": 59, "650 nm": 59}, "permittivity_at_633_nm": {"ε1": 7.7, "ε2": 34}, "interband_ε2": {"0.5 eV": 31, "0.75 eV": 25, "1 eV": 18, "1.25 eV": 22, "1.5 eV": 25, "2 eV": 35, "3 eV": 21, "5 eV": 5.5}, "colour_CIELAB": {"L*": 83, "a*": -2, "b*": 1, "C*": 2}, "sunlight_absorbed_by_an_opaque_piece_percent": 40, "daylight_through_a_10_nm_film_percent": 13, "width_of_hyperbolic_range_eV": 0.0, "absorption_of_a_small_sphere_in_water_um2_per_um3": {"400 to 700 nm": 9.8, "700 to 1350 nm": 5.1}, "mean_interband_ε2_from_800_to_2500_nm": 23}, "ground_state": {"method": "r²SCAN", "program": "dft", "energy_above_hull_meV_per_atom": 4, "magnetic_order": "none"}, "notes_on_the_results": {"notes": ["The free electrons' plasma energy is 4.59 eV (5.4 across c and 2.3 along c). The plasmon is given for light polarised across c, where the crystal conducts best. That polarisation's ε₁ first rises through zero at 1.27 eV, but with an ε₂ of 15 that is too damped to count as a plasmon. The lowest zero that is sharp, or has little loss, is the plasmon at 13.27 eV.", "Up to 8 eV, the mean ε₂ of the transitions between bands has a local peak of 36 at 2.1 eV. For light polarised across c, the ε₂ of the transitions between bands is already over 1 at 0.3 eV, the lowest energy that is looked at, so no onset is given. A clear window, in which it stays under 1 just above the plasmon, is looked for only where the plasmon lies under 5 eV.", "At 633 nm, depending on the polarisation, it reflects 58% across c and 62% along c, a contrast of 5 points by the unrounded values.", "Between 0.5 and 5 eV, a small sphere of it in water absorbs with its most prominent peak at 1.21 eV, where its cross-section for each volume is 6.2 μm² per μm³ and ε is −2.4 + 15i for the polarisation that absorbs most. By 5 eV that cross-section has risen further, to 76. The sphere's plasmon needs ε₁ near −3.5 and a small ε₂.", "From 0.34 eV to 1.26 eV, ε₁ is negative for one polarisation and positive for another, and that is the widest of several such stretches. But to count as hyperbolic it has to be larger in size than ε₂ in both, and no such range is 0.05 eV wide. Within that stretch it comes nearest at 0.96 eV, where ε is −19 + 20i across c and 25 + 26i along c."]}, "run_times": {"this_property": ["r²SCAN single point with independent-particle optics (10 atoms, 294 k-points, 69 empty bands): 33 min on 4 vCPUs (AMD EPYC)."]}}